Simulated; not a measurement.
{"formula": "LiAc2WO6", "space_group": "P2_1/c", "property": "orbital make-up of the electronic states", "method": {"name": "r²SCAN+U (U = 3 eV on W), with Löwdin's projections of the states", "program": "our DFT code", "known_error": "In our tests on eleven compounds of Cr to Ni, VASP's U, which acts on other orbitals than our DFT code's, gave the d states 1 to 9 points more of the valence edge, in one made the lowest empty state another band's, and moved the d states' centre up by up to 0.4 eV and the anion's p down by up to 0.6 in the five where those were compared, while another choice of orbitals often changes a share by 10 to 60% of itself."}, "notes": ["Our DFT code projects the states on free atoms' orbitals, made orthogonal by Löwdin's method, and our own script averages over energy, so counts and shares are approximate.", "A shell's centre is the mean energy of the middle 80% of its filled states, over all its element's atoms, and its marks are the means around their 10% and 90% points. Its count includes its share of the bonds, so a formally empty shell has one too.", "What a shell has below the lowest energy that is counted, as in the 2s bands of N, O and F, is left out, so its count can be short.", "Energies are from the valence-band top, and states are counted down to −12 eV. A shell may have gaps between its marks, so its centre is a mean and needn't be a level. Weight in a distant band can pull a mark far out, and the centre too.", "The U lowers the filled states of the shell that it acts on and raises the empty ones, so these figures depend on its size.", "The shares of the highest filled and the lowest empty state are means over any states that are degenerate with them. Those within 0.3 eV can differ, since a flatter band nearby can outweigh that state.", "The rest of the states lies in shells that aren't named, such as most elements' outer s, or in no orbital, as between the atoms. Most metals' empty p shells aren't projected on, so their neighbours' counts and shares take in part of that weight.", "The d shell of Ac is wide enough to take in part of the neighbours' states, so its weight in the filled states can be too high.", "The f shell of Ac is empty in the free atom, so its count is mixed in from other states, and its weight in the filled states depends much on the projection.", "r²SCAN puts the empty f levels of Ac too low, so their share of the lowest empty states can be too high.", "These states are calculated without spin–orbit coupling, which would split W 5d.", "The remaining notes are on the crystal's structure and ground state.", "The gap in r²SCAN+U may be too narrow, but a U on Mo or W can also open a gap in a crystal that is really a metal.", "The magnetic orders were compared without spin–orbit coupling, which is strong on W, and can change which is lowest.", "r²SCAN+U can choose the wrong magnetic order, or give one to a crystal that really has none.", "A U can give moments to a compound with one d electron that really has none, as it does the metal SrVO₃, and VO₂, whose ions really pair."], "caution": "The crystal's structure or ground state is in some doubt; see the notes after the results.", "structure": {"cell": {"a": 5.773, "b": 5.661, "c": 9.935, "beta": 125.59}, "sites": [["Li", "2a", 0, 0, 0], ["Ac", "4e", 0.2454, 0.0345, 0.7491], ["W", "2d", 0.5, 0, 0.5], ["O", "4e", 0.1932, 0.2045, 0.467], ["O", "4e", 0.2517, 0.7287, 0.4594], ["O", "4e", 0.3298, 0.001, 0.2601]], "relaxed_in": "r²SCAN+U (U = 3 eV on W)", "starting_structure": "a calculated one from the Alexandria database"}, "values": {"filled_shells": {"Ac 6d": {"electrons_per_atom": 1.1, "centre_eV": -4.69, "lower_mark_eV": -6.3, "upper_mark_eV": -3.0}, "Ac 5f": {"electrons_per_atom": 0.4, "centre_eV": -4.12, "lower_mark_eV": -6.1, "upper_mark_eV": -2.6}, "W 5d": {"electrons_per_atom": 3.2, "centre_eV": -5.29, "lower_mark_eV": -6.6, "upper_mark_eV": -0.5}, "O 2p": {"electrons_per_atom": 4.8, "centre_eV": -4.1, "lower_mark_eV": -6.1, "upper_mark_eV": -2.7}}, "shares_within_0.3_eV_of_the_valence_band_top_percent": {"W 5d": 49, "O 2p": 40, "Ac 6d": 5, "Ac 5f": 3, "the rest": 3}, "shares_within_0.3_eV_of_the_conduction_band_bottom_percent": {"W 5d": 66, "O 2p": 22, "Ac 6d": 7, "Ac 5f": 2, "the rest": 3}, "shares_of_the_highest_filled_state_percent": {"W 5d": 50, "O 2p": 40, "Ac 6d": 5, "Ac 5f": 2, "the rest": 4}, "shares_of_the_lowest_empty_state_percent": {"W 5d": 67, "O 2p": 18, "Ac 6d": 8, "Ac 5f": 3, "the rest": 4}}, "ground_state": {"method": "r²SCAN+U", "program": "our DFT code", "energy_above_hull_meV_per_atom": 0, "magnetic_order": "antiferromagnetic"}, "notes_on_the_results": {"notes": ["The remaining notes are on the crystal's structure and ground state.", "The lowest calculated mixture of competing phases rests on the fitted energy of W, with which that metal's compounds are usually off by 0.1 eV for each of its atoms, and seldom by over 0.3. Alloys and other metal-rich compounds of W are left out in r²SCAN+U, and one of them might lower the mixture.", "The electrons with a U may settle in several states, and this is the lowest that a search found in this cell."]}, "run_times": {"this_property": ["Our DFT code, r²SCAN+U single point with density of states (20 atoms, 75 k-points, 700-point k-mesh for the density of states, spin-polarised): 10 min on 16 vCPUs (Intel Xeon)."]}}